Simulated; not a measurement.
{"formula": "MgFe4Al8", "space_group": "I4/mmm", "property": "magnetocrystalline anisotropy and orbital moments", "method": {"name": "r²SCAN with spin–orbit coupling, in the projected form, by second variation, summed by tetrahedra, without the spins' canting", "program": "dft", "known_error": "On 20 ferromagnetic metals in our tests, given their measured structures and orders, it had the measured easy direction for 16 and the anisotropy constant within a factor of two for 10, but another order can reverse its sign. r²SCAN has no unique form for spins that can tilt. On 60 random magnets with small cells, in the DFT code but with smearing, older PAW data and coarser k-meshes, the spin–orbit part in its multicollinear form, which we trust less, differed from the projected form's by a median of 21%, and had the other sign for 6."}, "notes": ["The anisotropy is for 0 K, and includes the dipolar energy. We haven't tested the orbital moments against measurements.", "An element's sites are numbered as they come in the structure.", "The remaining notes are on the crystal's structure and ground state.", "r²SCAN can give a metal moments that are too large, or that the real one lacks, and can choose the wrong order."], "structure": {"cell": {"a": 8.606, "c": 5.028}, "sites": [["Mg", "2a", 0, 0, 0], ["Fe", "8f", 0.25, 0.25, 0.25], ["Al", "8i", 0.3333, 0, 0], ["Al", "8j", 0.2766, 0.5, 0]], "relaxed_in": "r²SCAN", "starting_structure": "a calculated one from the Alexandria database"}, "values": {"anisotropy_constant_MJ_per_m3": -0.053, "anisotropy_energy_meV_per_magnetic_atom": -0.015, "easy_plane_at_right_angles_to": "c", "direction_is_clear_of_the_k_point_error": true, "field_that_turns_it_out_of_the_plane_T": 0.28, "spin_magnetisation_T": 0.47, "orbital_moments_μB": {"spins along c": {"Fe": 0.048}, "spins along a": {"Fe": 0.046}}}, "ground_state": {"method": "r²SCAN", "program": "dft", "energy_above_hull_meV_per_atom": null, "magnetic_order": "ferromagnetic"}, "notes_on_the_results": {"notes": ["Spin–orbit coupling is added to the collinear state by second variation. In r²SCAN the spin moments within atomic spheres are Mg −0.06, Fe 2.01, Al2 −0.04 μB.", "The spins lie in the plane at right angles to c. Along c they cost 0.0155 meV per magnetic atom more, so K = −0.053 MJ/m³, to within about 0.012 from the k-points and how they are summed.", "In meV per magnetic atom, the energy along a less that along c is made of −0.048 from spin–orbit coupling in second variation with smearing, +0.001 from removing the smearing and +0.031 from the dipolar fields between the atoms (without a sample's shape). Half the change in each element's spin–orbit energy is Mg +0.000, Fe −0.052, Al +0.005. That splits what two elements cause together equally between them, and would add up to the first part if second order were exact.", "Orbital moments are means over a site's atoms, projected on orthogonalised (Löwdin) atomic orbitals, in second variation, and positive where parallel to the atom's spin.", "As a magnet it has no easy axis, and so no magnetic hardness.", "The dipolar part is summed over the spin density of the run without spin–orbit coupling. It leaves out each atom's field on itself, taking an atom to be all the points that lie nearest to it.", "In its projected form, r²SCAN sees the spin density only along the direction that is being tested, so a tilt of the spins away from that direction has no exchange field. Symmetry lets the spins cant when they lie along some of these directions. The projected form leaves out the energy of that canting, which can exceed the whole anisotropy, and reverse its sign.", "The finest k-mesh has 2,880 points. The directions' energies are summed on it by tetrahedra, which have no smearing but converge more slowly with the k-mesh. The density, the spin and orbital moments and the elements' shares have a Gaussian smearing of 0.1 eV. The PAW data and the cutoff, of 561 eV, are the defaults of the DFT code.", "The remaining notes are on the crystal's structure and ground state.", "The energy above the hull isn't given."]}, "run_times": {"this_property": ["r²SCAN single point (13 atoms, 360 k-points, spin-polarised): 25 s on 4 vCPUs (Intel Xeon).", "NumPy and SciPy, dipolar sum over the spin density: 7 s on 4 vCPUs (Intel Xeon).", "r²SCAN single point with force-theorem magnetic anisotropy, continued from the converged state (13 atoms, 360 k-points, 2,880-point k-mesh for the non-self-consistent bands, spin-polarised): 3.5 min on 4 vCPUs (Intel Xeon).", "Together these used 16 vCPU-minutes."]}}